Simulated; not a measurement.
{"formula": "RbLaSiSe4", "space_group": "P2_1/m", "property": "refractive index and optical absorption", "method": {"name": "r²SCAN+rVV10 by independent particles, moved to HSE06's gap, without excitons, local fields, phonons or spin–orbit coupling", "program": "dft", "known_error": "In our tests on 54 crystals with direct gaps over 1.2 eV, it missed the refractive index measured below the gap by 3% on average, while Abbe numbers were about a quarter too high, and absorption near the edge was often only half the measured."}, "notes": ["r²SCAN+rVV10 misplaces the f levels of La, so the transitions from or to them are unreliable.", "The onsets share the error of HSE06's gap. In our tests on 150 semiconductors to which it gave 1 to 4 eV, HSE06 missed the measured gap by 0.3 eV on average, and was up to about 1 eV too narrow in ionic ones.", "Coordinates of k are in the reciprocal axes of the conventional cell.", "The remaining notes are on the crystal's structure and ground state.", "The gap in r²SCAN+rVV10 is typically 20 to 30% too narrow, by our tests."], "caution": "Some of these results are doubtful; see the notes after them.", "structure": {"cell": {"a": 6.785, "b": 6.943, "c": 9.296, "beta": 108.66}, "sites": [["Rb", "2e", 0.2305, 0.25, 0.4338], ["La", "2e", 0.2667, 0.25, 0.9487], ["Si", "2e", 0.7057, 0.25, 0.8152], ["Se", "2e", 0.8975, 0.25, 0.0659], ["Se", "2e", 0.8996, 0.25, 0.6597], ["Se", "4f", 0.4871, 0.5062, 0.7746]], "relaxed_in": "r²SCAN+rVV10", "starting_structure": "a calculated one from the Alexandria database"}, "values": {"refractive_index_at_long_wavelengths": 2.31, "electronic_permittivity": 5.36, "refractive_index_at_589_nm": 2.45, "refractive_index_at_589_nm_by_polarisation": {"at 30° from c": 2.37, "along b": 2.47, "at 11° from a": 2.5}, "birefringence_at_long_wavelengths": 0.091, "birefringence_at_589_nm": 0.122, "abbe_number": 13, "onset_of_direct_absorption_at_1_per_μm_eV": 3.33, "onset_above_band_gap_eV": 0.44, "onset_of_direct_absorption_at_10_per_μm_eV": 3.66, "direct_absorption_at_589_nm_per_μm": 0, "efficiency_of_an_ideal_solar_cell_0.5_μm_thick_by_direct_absorption_percent": 2.1}, "ground_state": {"method": "r²SCAN+rVV10", "program": "dft", "energy_above_hull_meV_per_atom": 0, "magnetic_order": "none"}, "notes_on_the_results": {"notes": ["Every transition is moved up by 0.45 eV, which makes the least direct gap 3.04 eV, as in HSE06. The band gap in HSE06 is 2.89 eV, and without phonons nothing is absorbed between the two.", "The transition across r²SCAN+rVV10's least direct gap, at a point near k = (0.42, 0, −0.16), is weak: its Kane energy 2|p|²/m is 0.02 eV, as a mean over polarisations. The first transition at that point whose mean Kane energy is 1 eV or more lies 0.46 eV higher.", "Some polarisation reaches 1 per μm at 3.28 eV, and at 3.52 eV all of them do, a spread of 0.24 eV. The first polarisation lies along b and the last nearly perpendicular to the bc plane, 90° apart.", "Up to 10 eV, the mean ε₂, smoothed by 0.1 eV, has a peak of 8.7 at 6.6 eV.", "Sunlight (AM1.5G) offers 2.5 mA/cm² above the band gap of 2.89 eV, of which a film 500 nm thick on a mirror, with no reflection at its front, absorbs 0.9 by direct transitions. With only the radiative loss of a perfect absorber with that gap, a film's efficiency would be 2.1%.", "Spin–orbit coupling, which is left out, narrows the band gap by 0.05 eV, and may move the onsets by as much."]}, "run_times": {"this_property": ["HSE06 single point with band energies (14 atoms, 24 k-points, bands at 6 k-points): 32 s on 16 vCPUs (Intel Xeon).", "r²SCAN+rVV10 single point with independent-particle optics (14 atoms, 48 k-points, 24-point k-mesh for the optics, 185 bands, k·p interpolation between the k-points): 59 s on 4 vCPUs (AMD EPYC).", "r²SCAN+rVV10 single point with independent-particle optics (14 atoms, 48 k-points, 1 k-point for the optics, 55 empty bands): 25 s on 4 vCPUs (AMD EPYC).", "Together these used 14 vCPU-minutes."]}}